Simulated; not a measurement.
{"formula": "W2MnB2", "space_group": "P4/mbm", "property": "magnetic moments under pressure", "method": {"name": "r²SCAN, from cells of slightly less and more volume with the shape and atoms relaxed, at 0 K", "program": "dft", "known_error": "In our tests of r²SCAN on three strongly magnetic metals, the net moment's fall with pressure was within 12% of the measured one in two of them, but three times too small in YFe₂, and in 29 crystals whose d ln m/d ln V was 1 or more, another meta-GGA found no magnetic order in half, and typically differed by a factor of two in the rest."}, "notes": ["The values leave out spin–orbit coupling.", "The remaining notes are on the crystal's structure and ground state.", "r²SCAN can give a metal moments that are too large, or that the real one lacks, and can choose the wrong order."], "caution": "The crystal's structure or ground state is in some doubt; see the notes after the results.", "structure": {"cell": {"a": 5.789, "c": 3.165}, "sites": [["W", "4g", 0.1776, 0.6776, 0], ["Mn", "2b", 0, 0, 0.5], ["B", "4h", 0.3869, 0.8869, 0.5]], "relaxed_in": "r²SCAN", "starting_structure": "a measured one from the Crystallography Open Database"}, "values": {"log_moment_slope_with_log_volume": 1.72, "hydrostatic_bulk_modulus_GPa": 311}, "ground_state": {"method": "r²SCAN", "program": "dft", "energy_above_hull_meV_per_atom": 0, "magnetic_order": "antiferromagnetic"}, "notes_on_the_results": {"notes": ["With 2% less and more volume (steps of 0.02 in ln V), and the shape and atoms relaxed, in the same magnetic order, the pressure changes by +6.51 and −5.95 GPa, which is a bulk modulus of 311 GPa. Each 1% of volume changes a by 0.35% and c by 0.30%.", "The integral of the spin density's size, which is 0.59 μB per atom, changes by −3.39% when squeezed and by +3.48% when stretched, so d ln m/d ln V is 1.72.", "The remaining notes are on the crystal's structure and ground state.", "Learned potentials relaxed some other structures of this formula and put them higher, and DFT didn't calculate them, so one may still be lower."]}, "run_times": {"this_property": ["r²SCAN relaxation in a fixed cell, 5 runs (10 atoms, 792 k-points, spin-polarised): from 14 s (3 steps) to 26 s (4 steps) on 16 vCPUs (AMD EPYC), summing to 89 s."]}}